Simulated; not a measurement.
{"formula": "YFe2B2", "space_group": "I4/mmm", "property": "plasma frequency and Fermi velocity", "method": {"name": "r²SCAN", "program": "The DFT code and BoltzTraP2 26.3.1", "known_error": "In our tests on 28 metals, its plasma frequencies missed the measured ones by 13% in the median and were mostly too high, most of all in the magnets Fe and FeSn, at 1.7 and 2.6 times the measured."}, "notes": ["BoltzTraP2 interpolated the bands from 338 irreducible k-points. The sums over the Fermi surface are at 300 K, without spin–orbit coupling. The plasma frequency is Drude's, unscreened. All electrons are taken to have one mean free path λ, which isn't calculated. Correlations that make electrons heavier are left out.", "These are the figures of the magnetic order that is given, and can change much with that order.", "The remaining notes are on the crystal's structure and ground state.", "r²SCAN puts the magnetic metals Cr, Fe and Co too low in energy beside many of their compounds, so one that has been made can seem unstable, most of all where that element is among its competing phases.", "r²SCAN can give a metal moments that are too large, or that the real one lacks, and can choose the wrong order."], "caution": "The crystal's structure or ground state is in some doubt; see the notes after the results.", "structure": {"cell": {"a": 3.461, "c": 9.954}, "sites": [["Y", "2a", 0, 0, 0], ["Fe", "4d", 0, 0.5, 0.25], ["B", "4e", 0, 0, 0.3667]], "relaxed_in": "r²SCAN", "starting_structure": "a calculated one from the Materials Project"}, "values": {"plasma_frequency_eV": 3.43, "rms_fermi_velocity_1e5_m_per_s": 4.07, "resistivity_times_mean_free_path_1e-16_ohm_m2": 20.4, "lowest_plasma_frequency_eV": 3.3, "highest_plasma_frequency_eV": 3.67, "resistivity_times_mean_free_path_along_best_axis_1e-16_ohm_m2": 19.5, "resistivity_times_mean_free_path_along_worst_axis_1e-16_ohm_m2": 22.3, "spin_polarisation_of_current_percent": 69}, "ground_state": {"method": "r²SCAN", "program": "dft", "energy_above_hull_meV_per_atom": 48, "magnetic_order": "ferromagnetic", "kind_of_order_is_decided_in_this_method": false}, "notes_on_the_results": {"notes": ["The plasma frequency is 3.30 eV in the ab plane and 3.67 along c, with a root mean square of 3.43.", "The resistivity times λ is 19.5 × 10⁻¹⁶ Ω m² in the ab plane and 22.3 along c, with a harmonic mean of 20.4.", "The mean plasma frequency is 3.16 eV for the majority spin and 1.35 eV for the minority spin, which add in squares. In these sums the two spins have 0.15 and 0.18 states per eV and atom, with root-mean-square velocities of 5.51 and 2.17 × 10⁵ m/s. With one relaxation time, the current's spin polarisation is 69%, in favour of the majority spin.", "The remaining notes are on the crystal's structure and ground state.", "Learned potentials relaxed some other structures of this formula and put them higher, and DFT didn't calculate them, so one may still be lower.", "The magnetic order is undecided, since the lowest states are too close to rank with confidence."]}, "run_times": {"this_property": ["r²SCAN single point with band energies (5 atoms, 1,568 k-points, bands at 117 k-points, spin-polarised): 14 s on 4 vCPUs (AMD EPYC).", "r²SCAN single point with band energies, 2 runs (5 atoms, 1,568 k-points, spin-polarised): 6 s (bands at 320 k-points) and 8 s (bands at 338 k-points) on 16 vCPUs (AMD EPYC).", "BoltzTraP2, band interpolation and Boltzmann transport, 2 runs (5 atoms, 10 bands): 9 s (117 irreducible k-points) and 10 s (338 irreducible k-points) on 4 vCPUs (Intel Xeon).", "Together these used 5.9 vCPU-minutes."]}}